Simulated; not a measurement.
{"material": "AlN with Ca on 8.33% of the cation sites and Zr on 8.33% of the cation sites, as a (0001) film at +1% biaxial strain", "series": ["AlN with 4 X on cation sites and 4 Zr on cation sites, in a cell of 48 formula units, as a film at +1% strain: the element X changes", "AlN with 4 Ca on cation sites and 4 X on cation sites, in a cell of 48 formula units, as a film at +1% strain: the element X changes", "AlN with 4 Ca on cation sites and 4 Zr on cation sites, in a cell of 48 formula units, as a film: the strain changes", "AlN with n Ca on cation sites and n Zr on cation sites, in a cell of 48 formula units, as a film at +1% strain: the number n changes"], "method": "Plane-wave PAW DFT in our DFT code, with static nuclei, in a neutral periodic cell of 48 formula units, Al40Ca4Zr4N48. Structures were searched with the learned potential PET-MAD, which also proposed the steps, and relaxed on r²SCAN+rVV10's forces at the k-point (¼, ¼, ¼). Values in r²SCAN, PBEsol and LDA are each relaxed again in that functional, on its own lattice, and HSE06's are single points on the r²SCAN+rVV10 structures. Energies, gaps and charges are taken on four k-points that include Γ, after a search for lower electronic states, which also tries spin in the main method, and in the others if the gap is narrow. A gap is between the last filled and the first empty level there, a defect's included. The smooth cutoff is centred at 570 eV, or 510 eV in HSE06. The film is a bulk cell with no surfaces, whose plane is held at this strain from the same composition's stress-free wurtzite phase (positive is tensile). Its height is free. The cations are in one fixed quasi-random arrangement. Coordinations are Hoppe's effective ones, with their weighted bond lengths. The dopants' and vacancies' sites aren't searched again in the reversed state, so it can differ in energy. Uniform reversal is a climbing elastic band on which the columns of atoms along c are held in step. The atoms are otherwise free. A barrier is its top over the starting state. That top wasn't tested for a second unstable direction, so a lower way may lie beside it. The polarisation is half the charge that a reversal moves along c, by Berry phases. Those phases, and the images' and the reversed state's energies, are at (¼, ¼, ¼). The steepest slope is the field along c at which the band's own path would run downhill throughout. Nothing is relaxed in a field, so it only estimates the intrinsic coercive field. Real films switch by nuclei and moving walls, at lower fields. The free path holds no atoms, and its barrier depends on the cell's size. It was searched with PET-MAD, on which its way between the saddles rests. The other methods have only the saddle that is highest in the main one.", "known_errors": ["The checks against measurements give mean differences, for r²SCAN+rVV10 unless another method is named. Our marks were set beforehand. A value's is in brackets, and changes between compositions or stresses have to be within 50% of their size, with 80% going the right way.", "The polarisation, against the remanent one of AlScN, AlBN, AlYN, AlGdN, GaScN and ZnMgO films: 7% off on 15 values (mark 10%); the changes are 37% off; 6 of 6 go the right way. This met our marks.", "The steepest slope of a uniform reversal's energy against its polarisation, in stress-free cells, against alloy films' coercive fields: 4.0 times as large on 9 values (mark 50%). This missed our marks. In clamped AlScN it's 6 times. Films switch by nuclei and moving walls.", "That slope's relative changes, against those of coercive fields: the changes are 39% off; 12 of 14 go the right way. This met our marks.", "Barriers have no measured values. Other dopants weren't checked, nor the effects of vacancies.", "VASP's r²SCAN+rVV10 differs by 1% on 6 barriers (of 228 meV per formula unit on average).", "In undoped crystals, on 24 barriers (of 409 meV per formula unit on average), the differences from the RPA are 3% for r²SCAN+rVV10, 4% for r²SCAN, 8% for PBEsol, 4% for LDA and 2% for HSE06.", "The free path is searched twice, the second time harder, and the lower sound one is kept. ", "Our DFT code warns that the Berry phases' mesh is coarse, but 2×2×4 k-points changed 7 polarisations by 0.2% at most.", "Another quasi-random arrangement of the dopants changed 12 uniform barriers by 4% on average, and 19 meV per formula unit at most."], "starting_state": {"r²SCAN+rVV10": {"a_A": 3.239, "c_A": 5.006, "c_over_a": 1.546, "mean_u": 0.3903, "least_and_most_buckling_of_a_column_A": [0.21, 0.65], "volume_per_cation_site_A3": 22.74, "by_element": {"Al": {"coordination": 3.9, "bond_A": 1.91, "bader_charge_e": 2.49}, "Ca": {"coordination": 4.0, "bond_A": 2.264, "bader_charge_e": 1.44}, "Zr": {"coordination": 4.1, "bond_A": 2.077, "bader_charge_e": 2.3}, "N": {"coordination": 3.7, "bond_A": 1.927, "bader_charge_e": -2.39}}, "mean_stress_in_the_plane_GPa": 3.6}, "gap_eV": {"r²SCAN+rVV10": 2.63, "HSE06": 3.45}}, "uniform_reversal": {"by the layered hexagonal structure": {"motion": "Each buckled layer flattens, and buckles the other way.", "polarisation_uC_per_cm2": {"r²SCAN+rVV10": 116.6, "r²SCAN": 116.7, "PBEsol": 115.2, "LDA": 116.3}, "steepest_slope_as_a_field_there_and_back_MV_per_cm": {"r²SCAN+rVV10": [27.3, 26.2], "r²SCAN": [27.7, 26.5], "PBEsol": [24.0, 23.0], "LDA": [24.5, 23.6]}, "r²SCAN+rVV10": {"anions'_mean_travel_against_the_cations_A": 1.092, "effective_charge_of_an_anion_over_that_travel_e": -3.03, "images": {"charge_switched_uC_per_cm2": [0.0, 7.1, 17.8, 33.7, 56.8, 85.8, 117.2, 145.7, 173.6, 197.2, 213.8, 225.2, 233.2], "largest_force_left_eV_per_A": 0.04}}, "top": {"r²SCAN+rVV10": {"a_A": 3.239, "c_A": 4.504, "c_over_a": 1.391, "mean_u": 0.5003, "least_and_most_buckling_of_a_column_A": [-0.01, 0.02], "volume_per_cation_site_A3": 20.45, "by_element": {"Al": {"coordination": 3.6, "bond_A": 1.863, "bader_charge_e": 2.51}, "Ca": {"coordination": 4.7, "bond_A": 2.181, "bader_charge_e": 1.36}, "Zr": {"coordination": 4.4, "bond_A": 2.058, "bader_charge_e": 2.31}, "N": {"coordination": 3.5, "bond_A": 1.884, "bader_charge_e": -2.4}}, "mean_stress_in_the_plane_GPa": -20.8}, "gap_eV": {"r²SCAN+rVV10": 1.89, "HSE06": 2.61}}}}, "lowest_free_path_found": {"search": "PET-MAD relaxed 10 paths, towards 1 reversed state. The one that was kept, by its r²SCAN+rVV10 top, began as the route by the layered hexagonal structure, taken by single columns. It has 20 high summits in PET-MAD, of which r²SCAN+rVV10 refined 2.", "r²SCAN+rVV10": {"barrier_eV_per_cell": 3.24, "barrier_over_the_lowest_uniform_one": 0.23, "columns_at_the_top": {"under a fifth of the way": 9, "on their way": 1, "over four fifths of the way": 14}}, "top": {"r²SCAN+rVV10": {"a_A": 3.239, "c_A": 5.044, "c_over_a": 1.557, "mean_u": 0.519, "least_and_most_buckling_of_a_column_A": [-0.68, 0.65], "volume_per_cation_site_A3": 22.91, "by_element": {"Al": {"coordination": 3.9, "bond_A": 1.901, "bader_charge_e": 2.49}, "Ca": {"coordination": 4.1, "bond_A": 2.265, "bader_charge_e": 1.44}, "Zr": {"coordination": 4.1, "bond_A": 2.076, "bader_charge_e": 2.31}, "N": {"coordination": 3.7, "bond_A": 1.918, "bader_charge_e": -2.39}}, "mean_stress_in_the_plane_GPa": 1.7}, "gap_eV": {"r²SCAN+rVV10": 2.75, "HSE06": 3.54}}}, "r²SCAN+rVV10_structure_at_the_top_by_the_layered_hexagonal_structure": {"cell_A": [[9.716, 0.0, 0.0], [0.0, 11.219, 0.0], [0.0, 0.0, 9.007]], "fractional_positions": {"Al": "0.0030 0.0001 0.9734; 0.1615 0.2447 0.9743; 0.9982 0.1627 0.2192; 0.1633 0.4103 0.2062; 0.9938 0.9997 0.4713; 0.1546 0.2488 0.4691; 0.9961 0.1646 0.7251; 0.1564 0.4044 0.7353; 0.0040 0.5025 0.9601; 0.1618 0.7579 0.9547; 0.0045 0.6717 0.2194; 0.1637 0.9237 0.2268; 0.9956 0.5032 0.4858; 0.1586 0.7529 0.4901; 0.9978 0.6663 0.7258; 0.1594 0.9243 0.7176; 0.3269 0.0000 0.9727; 0.4984 0.2477 0.9738; 0.3296 0.1719 0.2147; 0.5004 0.4062 0.2153; 0.5072 0.2464 0.4706; 0.3270 0.1649 0.7299; 0.3317 0.4929 0.9629; 0.4989 0.7513 0.9486; 0.4968 0.9277 0.2264; 0.5061 0.7535 0.4970; 0.5019 0.9258 0.7193; 0.8348 0.2525 0.9597; 0.6666 0.1632 0.2190; 0.6735 0.9981 0.4731; 0.8320 0.2468 0.4850; 0.6690 0.1605 0.7262; 0.8407 0.4171 0.7240; 0.6696 0.5024 0.9541; 0.8417 0.7486 0.9600; 0.8385 0.9202 0.2185; 0.6745 0.5029 0.4935; 0.8395 0.7544 0.4862; 0.6780 0.6744 0.7234; 0.8381 0.9182 0.7270", "Ca": "0.3318 0.0120 0.4734; 0.5137 0.4029 0.7290; 0.3308 0.6675 0.7242; 0.6663 0.9984 0.9726", "Zr": "0.3270 0.6671 0.2188; 0.3285 0.4800 0.4807; 0.8382 0.4142 0.2228; 0.6686 0.6743 0.2235", "N": "0.9996 0.0034 0.2223; 0.1577 0.2481 0.2119; 0.9955 0.1642 0.4749; 0.1399 0.4080 0.4675; 0.9966 0.0046 0.7231; 0.1590 0.2436 0.7320; 0.9940 0.1659 0.9702; 0.1635 0.4129 0.9741; 0.0147 0.5101 0.2190; 0.1565 0.7610 0.2191; 0.9989 0.6640 0.4776; 0.1458 0.9099 0.4695; 0.0025 0.4996 0.7276; 0.1438 0.7638 0.7265; 0.0030 0.6641 0.9681; 0.1638 0.9196 0.9763; 0.3294 0.0068 0.2138; 0.5013 0.2437 0.2189; 0.3292 0.2060 0.4672; 0.5235 0.4110 0.4616; 0.3268 0.0000 0.7334; 0.4991 0.2178 0.7253; 0.3298 0.1692 0.9779; 0.5016 0.4183 0.9823; 0.3314 0.4815 0.2230; 0.4960 0.7658 0.2242; 0.3324 0.6703 0.4683; 0.5174 0.9106 0.4745; 0.3149 0.4794 0.7161; 0.5231 0.7609 0.7223; 0.3310 0.6611 0.9761; 0.4762 0.9065 0.9718; 0.6696 0.9988 0.2329; 0.8342 0.2388 0.2266; 0.6703 0.1648 0.4701; 0.8351 0.4164 0.4767; 0.6750 0.9989 0.7124; 0.8321 0.2529 0.7194; 0.6697 0.1892 0.9753; 0.8387 0.4192 0.9707; 0.6565 0.4961 0.2195; 0.8484 0.7566 0.2262; 0.6722 0.6668 0.4753; 0.8357 0.9152 0.4717; 0.6937 0.5146 0.7281; 0.8391 0.7532 0.7205; 0.6699 0.6698 0.9714; 0.8563 0.9047 0.9743"}}, "run_times": ["one route's r²SCAN+rVV10 relaxations and elastic bands in our DFT code, with starts and steps from PET-MAD (96 atoms): 667 s on 8 vCPUs (AMD EPYC 9755).", "a search for paths with PET-MAD, and its r²SCAN+rVV10 saddles in our DFT code, 2 runs (96 atoms): 2,787 to 6,797 s each on 16 vCPUs (AMD EPYC 9755, Intel Xeon Platinum 8488C).", "r²SCAN+rVV10 single points in our DFT code, with a search for lower electronic states and Bader charges (96 atoms): 408 s on 8 vCPUs (AMD EPYC 9755).", "the phases, bands and saddle relaxed again in r²SCAN, in our DFT code, with steps from PET-MAD (96 atoms): 349 s on 8 vCPUs (AMD EPYC 9755).", "r²SCAN single points in our DFT code, with a search for lower electronic states (96 atoms): 216 s on 8 vCPUs (AMD EPYC 9755).", "the phases, bands and saddle relaxed again in PBEsol, in our DFT code, with steps from PET-MAD (96 atoms): 308 s on 8 vCPUs (AMD EPYC 9755).", "PBEsol single points in our DFT code, with a search for lower electronic states (96 atoms): 55 s on 8 vCPUs (AMD EPYC 9755).", "the phases, bands and saddle relaxed again in LDA, in our DFT code, with steps from PET-MAD (96 atoms): 385 s on 8 vCPUs (AMD EPYC 9755).", "LDA single points in our DFT code, with a search for lower electronic states (96 atoms): 41 s on 8 vCPUs (AMD EPYC 9755).", "HSE06 single points in our DFT code, with a search for lower electronic states (96 atoms): 24 s on one H100.", "r²SCAN+rVV10 single points in our DFT code, with a search for lower electronic states and Berry phases (96 atoms): 347 s on 8 vCPUs (AMD EPYC 9755).", "r²SCAN single points in our DFT code, with a search for lower electronic states and Berry phases (96 atoms): 380 s on 8 vCPUs (AMD EPYC 9755).", "PBEsol single points in our DFT code, with a search for lower electronic states and Berry phases (96 atoms): 113 s on 8 vCPUs (AMD EPYC 9755).", "LDA single points in our DFT code, with a search for lower electronic states and Berry phases (96 atoms): 87 s on 8 vCPUs (AMD EPYC 9755)."]}